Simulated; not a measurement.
{"formula": "CaYAu2", "space_group": "Amm2", "property": "relaxed structure and formation energy", "method": {"name": "r²SCAN", "program": "our DFT code", "known_error": "On alloys and other crystals with few anions or none in our tests, it missed measured formation enthalpies by 0.05 eV per atom and volumes by 1.5% on average. Its competing phases and elements may have used any of our builds. Put on one zero, their energies agreed within 0.13 meV per atom in nine of ten, but about one magnetic run in fifty ended in another state."}, "notes": ["A learned potential took the relaxation's first steps, and DFT finished it. No distortion of lower symmetry was looked for, except any that an order of spins or orbitals brings, so the crystal may be unstable against one.", "The values with spin–orbit coupling rest on a further run, with no atom moved. All the others leave it out. In our tests on six compounds, our DFT code and VASP differed by 0.01 eV per atom on average in the coupling's effect on the formation energy.", "The hull is built from a list of measured and predicted phases of these elements, in the same method. Most of those were relaxed by a learned potential and then loosely by DFT, which in a few left the potential's cell as it was.", "In our tests the cohesive energies of 22 transition metals missed by 0.4 eV per atom on average, and a compound carries its elements' errors in proportion.", "The states at the Fermi level are averaged over about 0.1 eV.", "A label such as Au1 counts that element's sites, in the structure's order.", "The formation energy is relative to fcc Ca, hcp Y (ferromagnetic in r²SCAN, unlike the real metal; the moments lower that metal by about 40 meV per Y atom) and fcc Au."], "values": {"formation_energy_eV_per_atom": -0.882, "energy_above_hull_meV_per_atom": 23, "cohesive_energy_eV_per_atom": 4.14, "band_gap_eV": 0.0, "states_at_fermi_level_per_eV_per_atom": 0.51, "unenhanced_sommerfeld_coefficient_mJ_per_K2_per_mol_of_atoms": 1.21, "density_g_per_cm3": 8.95, "volume_Å3_per_atom": 24.25, "magnetic_order": "none", "formation_energy_with_spin_orbit_eV_per_atom": -0.909, "band_gap_with_spin_orbit_eV": 0.0, "states_at_fermi_level_with_spin_orbit_per_eV_per_atom": 0.49, "dimensions_of_bonding": 3, "is_polar": true, "nearest_neighbours_Å": {"Ca–Au": 2.99, "Au–Au": 3.0, "Y–Au": 3.05}, "neighbours": {"Ca": "7 Au (1 at 2.99, 4 at 3.07 and 2 at 3.11 Å)", "Y": "7 Au (1 at 3.05, 4 at 3.06 and 2 at 3.07 Å)", "Au1": "3 Ca (1 at 2.99 and 2 at 3.11 Å), 2 Au at 3.00 Å and 4 Y at 3.06 Å", "Au2": "2 Au at 3.00 Å, 3 Y (1 at 3.05 and 2 at 3.07 Å) and 4 Ca at 3.07 Å"}, "shortest_distances_of_other_pairs_Å": {"Ca–Y": 3.8, "Ca–Ca": 3.8, "Y–Y": 3.8}, "lowest_mixture_of_other_formulas": [{"formula": "YAu", "space_group": "Cmcm", "share_of_atoms": 0.5, "formation_energy_eV_per_atom": -0.957, "structure_is_from": "the Materials Project"}, {"formula": "CaAu", "space_group": "P2_1/m", "share_of_atoms": 0.5, "formation_energy_eV_per_atom": -0.853, "structure_is_by_analogy": true}], "energy_above_that_mixture_meV_per_atom": 23}, "structure": {"cell": {"a": 4.677, "b": 3.803, "c": 10.907}, "sites": [["Ca", "2a", 0, 0, 0], ["Y", "2b", 0.5, 0, 0.2749], ["Au", "2a", 0, 0, 0.7261], ["Au", "2b", 0.5, 0, 0.5541]], "relaxed_in": "r²SCAN", "before_relaxation": {"source": "a calculated one from the Open Quantum Materials Database", "space_group": "Amm2", "cell": {"a": 4.692, "b": 3.764, "c": 10.927}, "sites": [["Ca", "2a", 0, 0, 0], ["Y", "2b", 0.5, 0, 0.2762], ["Au", "2a", 0, 0, 0.7273], ["Au", "2b", 0.5, 0, 0.5529]]}}, "notes_on_the_results": {"notes": ["Another structure of this formula, one from Alexandria in space group P4/mmm, lies 8 meV per atom above the crystal.", "No lower state came from starting with parallel or opposed spins."]}, "run_times": {"relaxation_and_ground_state": ["The learned potential PET-MAD, first guess at the structure, which DFT may not use (4 atoms): 15 s on 4 vCPUs (AMD EPYC).", "Our DFT code, r²SCAN single point, 8 runs: from 6 s (4 atoms, 120 k-points, spin-polarised) to 25 s (8 atoms, 160 k-points, spin-polarised, light settings) on 4 vCPUs (AMD EPYC), summing to 1.9 min.", "Our DFT code, r²SCAN single point, 2 runs (8 atoms, 192 k-points, spin-polarised, light settings): 12 s each on 16 vCPUs (AMD EPYC).", "Our DFT code, r²SCAN relaxation (4 atoms, 420 k-points, 5 steps): 12 s on 4 vCPUs (AMD EPYC).", "Our DFT code, r²SCAN relaxation (4 atoms, 2,160 k-points, 5 steps): 27 s on 16 vCPUs (AMD EPYC).", "Our DFT code, r²SCAN single point with band energies (4 atoms, 480 k-points, bands at 374 k-points): 27 s on 4 vCPUs (AMD EPYC).", "Our DFT code, r²SCAN single point with density of states (4 atoms, 1,620 k-points): 40 s on 4 vCPUs (AMD EPYC).", "Our DFT code, r²SCAN+SOC single point with density of states (4 atoms, 1,620 k-points): 33 s on 16 vCPUs (AMD EPYC).", "Together these used 36 vCPU-minutes."]}}